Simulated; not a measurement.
{"formula": "Cs3BaGe2Br9", "space_group": "P-3m1", "property": "spin–orbit splittings at the band edges", "method": {"name": "r²SCAN with spin–orbit coupling", "program": "dft", "known_error": "In our tests on 11 semiconductors with no atom heavier than tellurium, r²SCAN's split-off energies were typically 5% under the measured ones (in Carrier and Wei, arXiv:cond-mat/0403409), while its gaps are usually too narrow, and its spin splittings have had only one test against measurement (Sakano et al., arXiv:1205.3005)."}, "notes": ["The bands, and so the gap, were made self-consistent with spin–orbit coupling, with no atom moved.", "The crystal has an inversion, which with time reversal keeps every level twofold, so no band's spins are split.", "The remaining notes are on the crystal's structure and ground state.", "The gap of a halide in r²SCAN+rVV10 is typically 25 to 35% too narrow, by our tests."], "values": {"r²SCAN_gap_without_the_coupling_eV": 2.46, "r²SCAN_gap_with_the_coupling_eV": 2.37, "valence_top_at": "Γ", "conduction_bottom_at": "Γ", "valence_spin_splitting_meV": 0, "valence_spin_splitting_coefficient_α_eV_Å": 0, "conduction_split_off_energy_eV": 0.16, "conduction_spin_splitting_meV": 0, "conduction_spin_splitting_coefficient_α_eV_Å": 0}, "structure": {"cell": {"a": 8.02, "c": 10.193}, "sites": [["Cs", "1a", 0, 0, 0], ["Cs", "2d", "1/3", "2/3", 0.2978], ["Ba", "1b", 0, 0, 0.5], ["Ge", "2d", "1/3", "2/3", 0.847], ["Br", "3e", 0.5, 0, 0], ["Br", "6i", 0.1748, 0.8252, 0.689]], "relaxed_in": "r²SCAN+rVV10", "starting_structure": "a calculated one from the Alexandria database"}, "ground_state": {"method": "r²SCAN+rVV10", "program": "dft", "energy_above_hull_meV_per_atom": 64, "magnetic_order": "none"}, "notes_on_the_results": {"notes": ["Without the coupling, the conduction edge at Γ has three levels within 61 meV. With it, the second pair of levels there lies 149 meV higher than the first, and the third 190 meV higher. That fits one threefold level which the crystal field has split, with a split-off energy of 161 meV, though the levels' orbitals weren't examined.", "Without the coupling, the valence edge isn't a threefold level that lies clear of the other bands, so it gets no split-off energy."]}, "run_times": {"this_property": ["r²SCAN single point, 2 runs (15 atoms): 9 s (18 k-points) and 16 s (100 k-points) on 4 vCPUs (Intel Xeon).", "r²SCAN single point with band energies (15 atoms, 18 k-points, bands at 35 k-points): 5 s on 16 vCPUs (AMD EPYC).", "r²SCAN single point with band energies (15 atoms, 18 k-points, bands at 4 k-points): 15 s on 4 vCPUs (Intel Xeon).", "r²SCAN+SOC single point with band energies (15 atoms, 18 k-points, with a search for the band edges over many further k-points): 20 s on 16 vCPUs (Intel Xeon).", "Together these used 9.3 vCPU-minutes."]}}